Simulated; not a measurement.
{"material": "amorphous Ta₀.₇La₀.₃O₂.₂ on monolayer WSe₂", "family": "amorphous insulators on monolayer channels", "design": {"channel": "WSe2", "host": "Ta", "guest": "La", "share": 0.3, "nitrogen": 0}, "what": "band alignment of amorphous Ta₀.₇La₀.₃O₂.₂ and monolayer WSe₂, as the mean of 16 stacks", "method": "A stack is periodic, with one perfect trigonal prismatic sheet of 12 formula units between the two faces of a film of the insulator. The film was melted and quenched alone by the learned potential PET-MAD, with every mass set to 25 u, and four hydrogens on each face, which extra anions balance (two H₂O in an oxide). Restraints kept it within 21 Å, the anions apart, and each hydrogen on an anion near its face. That potential, with D3's dispersion, laid the sheet on the film and set the stack's height. Then r²SCAN+rVV10 relaxed its atoms for up to about eight steps at Γ, and r²SCAN at one other k-point lined up the sheet and the film's middle by the potentials at their atoms. The insulator's edges are medians over 6 cells of the glass alone, which PET-MAD quenched and r²SCAN relaxed. They are from PBE0 with 1/ε∞ of exact exchange, in one snapshot of PET-MAD's zero-point and 300 K vibrations. The sheet is cut from the 2H crystal, as r²SCAN+rVV10 relaxes that. Its edges are the free sheet's in HSE06, each moved as spin–orbit coupling moves r²SCAN's. The code is our DFT code, but for the crystal, the spin–orbit shifts and the glass's ε∞, which are VASP's. The optical permittivity is from r²SCAN in VASP.", "check_against_measurements": {"summary": "This method failed its check, against 20 barriers for holes by photoemission on MoS₂ and WS₂ of one or more layers. A change of insulator was 1.31 eV off (root mean square), where 0.5 was allowed and predicting no change gives 1.28. The values were 1.0 eV off, and the worst, one each of TiO₂ and ZnO, 2.5 eV. Three changes of channel on silica were 0.95 eV off, against 0.57. Six conduction edges by internal photoemission were from 0.4 eV too low to 1.4 eV too high. These figures are from before hydrogen was tethered to the anions in the melt. The channel's gap, which the barrier for electrons subtracts, is unchecked, as are the density, the permittivity and the bonds.", "properties": {}}, "caveats": ["The barriers rest on the dipoles of the film's faces, which the potential and the assumed amount of hydrogen set, and the standard errors leave that out. The potential feels no long-range field, and nothing keeps a film unpolarised. So a stack's barriers are for the film's middle, between faces whose own can differ by 2 eV. An insulator that is grown on a sheet may meet it quite differently, and its screening of the sheet's gap isn't included.", "A stack has a gap if r²SCAN gives it over 0.3 eV at its one k-point. The others are averaged in, and the mean is unsound if they are the majority.", "By our own rule, a cell is partly crystallised if its cations' strongest Bragg peak is over half a perfect crystal's. Glassy ones have 0.15 to 0.4 of it, and some lie between.", "The hybrid's gaps of these glasses can miss those of real films by about 2 eV either way. Silica's is 9.9 eV against a measured 8.9 (Afanas'ev and Stesmans, 2000).", "The quick quench leaves defects in some films, such as molecules of water, or silicon with under four anions."], "percent_of_stacks_with_a_gap": 100.0, "channel_gap_ev": 1.763, "values": {"electron_barrier_ev": 1.087, "hole_barrier_ev": 2.877, "insulator_gap_ev": 5.727, "density_g_cm3": 7.265, "optical_permittivity": 4.108}, "standard_errors_of_sampling": {"electron_barrier_ev": 0.113, "hole_barrier_ev": 0.065, "insulator_gap_ev": 0.106, "density_g_cm3": 0.095, "optical_permittivity": 0.058}, "standard_deviation_between_stacks_ev": 0.23, "with_the_glass_edges_from": {"r2scan": {"electron_barrier_ev": 0.341, "hole_barrier_ev": 2.029}, "hse06": {"electron_barrier_ev": 0.715, "hole_barrier_ev": 2.712}, "dielectric_dependent_pbe0_at_rest": {"electron_barrier_ev": 1.059, "hole_barrier_ev": 3.039}}, "partly_crystallised_but_counted_with_the_rest": {"stacks": "0 of 16", "cells_of_the_glass": "0 of 6"}, "estimate_for_four_sheets": {"how": "No such stack was calculated. Four free sheets' edges are placed by the potentials at their outermost sheet's atoms, in the monolayer's line-up. They are from a 6×6 k-mesh, which can widen the gap by about 0.1 eV.", "electron_barrier_ev": 1.203, "hole_barrier_ev": 2.934, "channel_gap_ev": 1.59}, "definitions": "The barrier for holes is the channel's valence edge less the insulator's, and that for electrons is the insulator's conduction edge less the channel's. By our own rule, the glass's valence edge passes over one filled level for every 20 anions, which in oxides usually puts it 0.2 to 0.7 eV under the highest, and with nitrogen can put it further. Its conduction edge passes over up to as many empty levels that are spread over fewer than ten atoms.", "run_times": ["r²SCAN and HSE06 on the channel in our DFT code, 2 runs (3 to 12 atoms): 24 to 45 s each on 16 vCPUs (AMD EPYC, Intel Xeon).", "melt, quench and vibrations of the glass with PET-MAD, 6 runs (96 atoms): 793 to 2,011 s each on 4 vCPUs (AMD EPYC, Intel Xeon).", "r²SCAN relaxation of the glass in our DFT code, 6 runs (96 atoms): 142 to 574 s each on 16 vCPUs (AMD EPYC, Intel Xeon).", "levels of the glass in our DFT code, once with HSE06 and twice with dielectric-dependent PBE0, 6 runs (96 atoms): 222 to 411 s each on 16 vCPUs (AMD EPYC, Intel Xeon).", "melt and quench of the film with PET-MAD, 16 runs (127 atoms): 1,519 to 6,025 s each on 4 vCPUs (AMD EPYC).", "relaxation of the sheet on the film with PET-MAD and D3, 16 runs (163 atoms): 320 to 909 s each on 4 vCPUs (AMD EPYC).", "r²SCAN+rVV10 relaxation of the stack in our DFT code, 16 runs (163 atoms): 74 to 170 s each on 16 vCPUs (AMD EPYC, Intel Xeon)."]}